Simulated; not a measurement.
{"formula": "NaBr", "space_group": "Fm-3m", "property": "the optical frequencies, with the atoms that move in each", "method": {"name": "lattice dynamics at Γ, starting from the crystal as relaxed in PBEsol", "program": "our DFT code", "run_in": "PBEsol", "as_run": ["Our DFT code calculated the vibrations at Γ by perturbation theory in PBEsol, for the relaxed crystal."], "in_general": "The harmonic frequencies at the zone centre of the primitive cell are calculated in the ground state's own method and magnetic order, for a metal or an insulator. They leave out the longitudinal shift, anharmonicity and the rest of the zone, so they can't show that a crystal is stable. Against 15 or more crystals' measurements, r²SCAN's and HSE06's highest frequency was typically 2 or 3% off, more if soft. Our DFT code gives the force constants, or VASP the forces on displaced atoms, from which our own scripts take them. The scripts impose the crystal's symmetry and the acoustic sum rule, and find the modes."}, "notes": ["Our DFT code calculated the vibrations at Γ by perturbation theory in PBEsol, for the relaxed crystal."], "values": {"lowest_optical_vibration_at_Γ_in_cm⁻¹": 136, "highest_vibration_at_Γ_without_the_longitudinal_shift_in_cm⁻¹": 136}, "structure": {"cell": {"a": 5.927}, "sites": [["Na", "4a", 0, 0, 0], ["Br", "4b", 0.5, 0.5, 0.5]], "relaxed_in": "PBEsol", "starting_structure": "a measured one from the Crystallography Open Database"}, "notes_on_the_results": {"notes": ["Optical vibrations at Γ in cm⁻¹: 136 (×3). Its kinetic energy is 78% Na and 22% Br. In a polar crystal these are the transverse frequencies.", "Each element's frequency in cm⁻¹, if one of its atoms moved in every primitive cell, all in step, with the other atoms held, as a root mean square over sites and directions: Na 120 and Br 64. The root mean square of all the frequencies at Γ, with the three acoustic ones as zero, is 96 cm⁻¹."]}, "run_times": {"this_calculation": ["Our DFT code, PBEsol DFPT Γ-point phonons with their ground state (2 atoms, 6×6×6 k-mesh): 3 s on 4 vCPUs (Intel Xeon)."]}}